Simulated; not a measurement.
{"formula": "NiRu4Ir5", "space_group": "P4/mmm", "property": "magnetic ground state among collinear orders", "method": {"name": "r²SCAN", "program": "dft", "known_error": "On metals of V to Ni other than oxides and halides in our tests, it told rightly whether a magnet has a net moment or is an antiferromagnet in 82 of 96, made strong magnets' net moments 14% too large on average, and gave moments to 13 of 22 that have no magnetic order. Its competing phases and elements may have used any of our builds. Put on one zero, their energies agreed within 0.13 meV per atom in nine of ten, but about one magnetic run in fifty ended in another state."}, "notes": ["The moments are spins alone, and a site's is that within a sphere whose radius is about 0.4 of its atom's shortest bond.", "A label such as Ru1 counts that element's sites, in the structure's order.", "The values with spin–orbit coupling rest on a further run, with no atom moved and the spins started along c. All the others leave it out.", "Moments that are too large can reverse the polarisation's sign, as they do in iron.", "In our tests r²SCAN made most magnetic metals' net moments too large, a few by over half. A weak moment can be several times too large, and even a large one may not be real."], "caution": "Some of these results are doubtful; see the notes after them.", "values": {"magnetic_order": "ferromagnetic", "kind_of_order_is_decided_in_this_method": false, "net_moment_μB_per_formula_unit": 0.52, "magnetisation_T": 0.045, "site_moments_μB": {"Ni": 0.46, "Ru1": -0.05, "Ir2": 0.08}, "spin_polarisation_at_fermi_level_percent": -11, "with_spin_orbit": {"sizes_of_spin_moments_μB": {"Ni": 0.52}, "net_spin_moment_μB_per_formula_unit": 0.62}, "without_it_on_the_same_k_points": {"sizes_of_spin_moments_μB": {"Ni": 0.55}, "net_spin_moment_μB_per_formula_unit": 0.65}, "list_of_orders": [{"order": "spins opposed in all of the Ni–Ni pairs at 18.78 Å", "energy_meV_per_magnetic_atom": -0.5}, {"order": "parallel spins", "energy_meV_per_magnetic_atom": 0}, {"order": "no moments", "energy_meV_per_magnetic_atom": 0.6}]}, "structure": {"cell": {"a": 2.69, "c": 18.771}, "sites": [["Ni", "1a", 0, 0, 0], ["Ru", "2g", 0, 0, 0.1932], ["Ru", "2g", 0, 0, 0.398], ["Ir", "1d", 0.5, 0.5, 0.5], ["Ir", "2h", 0.5, 0.5, 0.0952], ["Ir", "2h", 0.5, 0.5, 0.2969]], "relaxed_in": "r²SCAN", "starting_structure": "a calculated one from the Alexandria database"}, "ground_state": {"method": "r²SCAN", "program": "dft", "energy_above_hull_meV_per_atom": 26}, "notes_on_the_results": {"notes": ["By their coarse meshes of k-points, the list's energies can be several meV off.", "The polarisation is averaged over about 0.1 eV, and is negative since it favours the minority spin.", "The magnetic order is undecided, since the lowest states are too close to rank with confidence. One of them has opposed spins and no net moment, and the values are for another. DFT often gives a metal weak moments that the real one lacks, so this one's may not be real.", "This is the lowest state found from nine collinear starts. The list's distances and energies, per Ni, are from rougher runs with fewer k-points, on the structure relaxed from parallel spins. With the two compared states relaxed and with the full k-points, the best other state lies 0.1 meV per Ni higher."]}}